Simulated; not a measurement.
{"formula": "Sr2ZnBiSb", "space_group": "Cmc2_1", "property": "effective masses", "method": {"name": "r²SCAN+rVV10 without spin–orbit coupling or phonons, as the bare bands' conductivity masses, averaged over each edge's carriers at 300 K", "program": "The DFT code and BoltzTraP2 26.3.1", "known_error": "In our tests on two lead chalcogenides, of whose gaps spin–orbit coupling takes much, masses without it were about four times the measured ones or more."}, "notes": ["A carrier's mass is the harmonic mean over directions.", "The distance to the next band is the least at one k-point, among the states within 0.1 eV of the edge.", "A density-of-states mass gives the effective density of states at 300 K, and can lie under the conductivity mass where a band isn't parabolic.", "The remaining notes are on the crystal's structure and ground state.", "The ground state's two gaps alone don't show whether spin–orbit coupling has inverted the bands.", "Without spin–orbit coupling, the gap in r²SCAN+rVV10 of a compound of Pb, Bi or Po can be far wider than the real one, as it is in PbTe and Bi₂Te₃.", "With spin–orbit coupling a gap in r²SCAN+rVV10 is usually too narrow, unless the bands are inverted, so it needn't be nearer the real one than the gap without."], "caution": "Some of these results are doubtful; see the notes after them.", "values": {"electron_mass_mₑ": 0.13, "electron_masses_by_direction_mₑ": {"along c": 0.12, "along b": 0.13, "along a": 0.14}, "electron_density_of_states_mass_mₑ": 0.11, "effective_density_of_conduction_states_at_300_K_per_cm3": 9.5e+17, "conduction_bottom_at": "Γ", "distance_to_the_next_conduction_band_eV": 0.59, "hole_mass_mₑ": 0.42, "hole_masses_by_direction_mₑ": {"along a": 0.34, "along c": 0.45, "along b": 0.51}, "hole_density_of_states_mass_mₑ": 0.62, "effective_density_of_valence_states_at_300_K_per_cm3": 1.2e+19, "valence_top_at": "Γ", "distance_to_the_next_valence_band_eV": 0.01}, "structure": {"cell": {"a": 4.716, "b": 17.783, "c": 7.715}, "sites": [["Sr", "4a", 0, 0.0222, 0], ["Sr", "4a", 0, 0.2033, 0.3019], ["Zn", "4a", 0, 0.4126, 0.151], ["Bi", "4a", 0, 0.1661, 0.7372], ["Sb", "4a", 0, 0.4344, 0.7861]], "relaxed_in": "r²SCAN+rVV10", "starting_structure": "a calculated one from the Open Quantum Materials Database"}, "ground_state": {"method": "r²SCAN+rVV10", "program": "dft", "energy_above_hull_meV_per_atom": 21, "magnetic_order": "none"}, "notes_on_the_results": {"notes": ["Spin–orbit coupling, which is left out, takes much of HSE06's gap, so the real masses may be far from these, and even several times lighter.", "Spin–orbit coupling may invert these bands, which would make these masses false."]}, "run_times": {"this_property": ["r²SCAN+rVV10 single point with band energies, 6 runs (10 atoms, 80 k-points): from 17 s (bands at 86 k-points) to 29 s (bands at 320 k-points) on 16 vCPUs, summing to 2.4 min.", "BoltzTraP2, band interpolation and Boltzmann transport (10 atoms, 5 bands, 423 irreducible k-points): 11 s on 4 vCPUs (AMD EPYC).", "Together these used 39 vCPU-minutes."]}}